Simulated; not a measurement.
{"formula": "Ca3LaAl8", "space_group": "R3m", "property": "orbital make-up of the electronic states", "method": {"name": "r²SCAN, with Löwdin's projections of the states", "program": "our DFT code", "known_error": "In our tests on 61 crystals, our DFT code and VASP agreed within 0.05 eV on a centre and 1 point on a share nine times in ten, but another choice of orbitals often changes a share by 10 to 60% of itself, and typically moves a centre by 0.1 eV, or by 0.3 for an early metal's d and 0.7 for a metal's p."}, "notes": ["Our DFT code projects the states on free atoms' orbitals, made orthogonal by Löwdin's method, and our own script averages over energy, so counts and shares are approximate.", "A shell's centre is the mean energy of the middle 80% of its filled states, over all its element's atoms, and its marks are the means around their 10% and 90% points. Its count includes its share of the bonds, so a formally empty shell has one too.", "Energies are from the Fermi level, and states are counted down to −12 eV, or −17 for La 5d and Al 3p. A shell may have gaps between its marks, so its centre is a mean and needn't be a level. Weight in a distant band can pull a mark far out, and the centre too.", "Densities of states are of both spins, and are converged to about 5%, except beside narrow peaks and in dips. Those at the Fermi level are averaged over about 0.1 eV, so beside a steep edge they take in its tail.", "The rest of the states lies in shells that aren't named, such as most elements' outer s, or in no orbital, as between the atoms. Most metals' empty p shells aren't projected on, so their neighbours' counts and shares take in part of that weight.", "The empty d shell of Ca is projected on for the shares, and not for the counts.", "The d shells of Ca and La are wide enough to take in part of the neighbours' states, so their weight in the filled states and at the Fermi level can be too high.", "The f shell of La is empty in the free atom, so its count is mixed in from other states, and its weight in the filled states and at the Fermi level depends much on the projection."], "values": {"filled_shells": {"La 5d": {"electrons_per_atom": 2.6, "centre_eV": -2.04, "lower_mark_eV": -5.3, "upper_mark_eV": -0.3}, "La 4f": {"electrons_per_atom": 0.2, "centre_eV": -1.28, "lower_mark_eV": -3.8, "upper_mark_eV": -0.2}, "Al 3p": {"electrons_per_atom": 2.4, "centre_eV": -2.81, "lower_mark_eV": -6.8, "upper_mark_eV": -0.6}}, "states_at_the_fermi_level_per_eV_per_atom": 0.42, "mean_states_per_eV_per_atom_in_ranges_from_the_fermi_level": {"−1.5 to 0 eV": 0.47, "−0.3 to 0 eV": 0.48, "0 to 0.3 eV": 0.47, "0 to 1.5 eV": 0.42}, "shares_at_the_fermi_level_percent": {"Al 3p": 47, "Ca 3d": 22, "La 5d": 14, "La 4f": 1, "the rest": 15}, "states_at_the_fermi_level_per_eV_per_atom_of_its_element": {"Ca 3d": 0.37, "La 5d": 0.7, "La 4f": 0.073, "Al 3p": 0.3}}, "structure": {"cell": {"a": 5.673, "c": 27.807}, "sites": [["Ca", "3a", 0, 0, 0], ["Ca", "3a", 0, 0, 0.124], ["Ca", "3a", 0, 0, 0.4984], ["La", "3a", 0, 0, 0.6244], ["Al", "3a", 0, 0, 0.3118], ["Al", "3a", 0, 0, 0.8115], ["Al", "9b", 0.1664, 0.8336, 0.8945], ["Al", "9b", 0.1671, 0.8329, 0.3955]], "relaxed_in": "r²SCAN", "starting_structure": "a calculated one from the Alexandria database"}, "ground_state": {"method": "r²SCAN", "program": "our DFT code", "energy_above_hull_meV_per_atom": 4, "magnetic_order": "none"}, "notes_on_the_results": {"notes": ["Within 1.5 eV of the Fermi level the density of states, per eV and atom and averaged over about 0.1 eV, is highest (0.63) at the upper end of that range. Within 1.5 eV of the Fermi level it is lowest (0.24) at +0.80 eV."]}, "run_times": {"this_property": ["Our DFT code, r²SCAN single point with density of states, 2 runs (12 atoms, 8×8×8 k-mesh, 14×14×14 k-mesh for the density of states): 48 to 50 s each on 16 vCPUs (AMD EPYC).", "Of these, the runs added for the analysis of the shells (methods run: r²SCAN) used 13 vCPU-minutes.", "Of these, the runs added for the analysis of the Fermi level (methods run: r²SCAN) used 13 vCPU-minutes.", "A calculation may also rest on runs that weren't added for it."]}}